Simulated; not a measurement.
{"formula": "Cs2CrCl2F4", "space_group": "I4/mmm", "property": "magnetocrystalline anisotropy and orbital moments", "method": {"name": "r²SCAN with spin–orbit coupling, in the projected form, by second variation", "program": "dft", "known_error": "Our tests hardly cover such a crystal, and so don't give its error. r²SCAN has no unique form for spins that can tilt. On 60 random magnets with small cells, in the DFT code but with older PAW data and coarser k-meshes, the spin–orbit part in its multicollinear form, which we trust less, differed from the projected form's by a median of 21%, and had the other sign for 6. In the projected form, second variation came within 10% of self-consistent runs for 56 of the 58 of those that had both."}, "notes": ["These values belong to the calculated collinear order, which may well not be the real one, and another order would have others.", "The anisotropy is for 0 K, and includes the dipolar energy. We haven't tested the orbital moments against measurements.", "The remaining notes are on the crystal's structure and ground state.", "In our tests on five chlorides and bromides, the gap in r²SCAN with a U was up to 1.5 eV too narrow. We have tested no fluoride, whose gap may be several eV too narrow.", "r²SCAN+U+rVV10 can choose the wrong magnetic order, or give one to a crystal that really has none."], "caution": "Some of these results are doubtful; see the notes after them.", "structure": {"cell": {"a": 6.891, "c": 8.261}, "sites": [["Cs", "4d", 0, 0.5, 0.25], ["Cr", "2a", 0, 0, 0], ["Cl", "4e", 0, 0, 0.2824], ["F", "8h", 0.1857, 0.1857, 0]], "relaxed_in": "r²SCAN+U+rVV10 (U = 1 eV on Cr)", "starting_structure": "a calculated one, made by putting other elements into a structure from the Materials Project or the Crystallography Open Database and relaxing it with the learned potential PET-OMat"}, "values": {"anisotropy_constant_MJ_per_m3": -0.23, "anisotropy_energy_meV_per_magnetic_atom": -0.29, "easy_plane_at_right_angles_to": "c", "direction_is_clear_of_the_known_error": null, "spin_magnetisation_T": 0.12, "orbital_moments_μB": {"spins along c": {"Cr": -0.004}, "spins along a": {"Cr": -0.032}}}, "ground_state": {"method": "r²SCAN+U+rVV10", "program": "dft", "energy_above_hull_meV_per_atom": 51, "magnetic_order": "ferromagnetic", "kind_of_order_is_decided_in_this_method": false}, "notes_on_the_results": {"notes": ["These values may be far off, even in sign, since it is an insulator whose Cr has 2 of one spin's d orbitals, and none of the other's, over 80% full.", "Spin–orbit coupling is added to the collinear state by second variation. In r²SCAN the spin moments within atomic spheres are Cr 1.59 μB. This calculation leaves out the U, so its moments and gap differ from the ground state's. Without spin–orbit coupling, and on a rough k-mesh, the gap is about 0.8 eV.", "The spins come out lying in the plane at right angles to c. Along c they cost 0.287 meV per magnetic atom more, so K = −0.234 MJ/m³. In our tests on insulators semilocal functionals have missed by as much as this K, so which direction is easiest is in some doubt.", "In meV per magnetic atom, the energy along a less that along c is made of −0.283 from spin–orbit coupling in second variation and −0.004 from the dipolar fields between the atoms (without a sample's shape). Half the change in each element's spin–orbit energy is Cs +0.037, Cr −0.287, Cl −0.014, F −0.017. That splits what two elements cause together equally between them, and would add up to the first part if second order were exact.", "Orbital moments are means over a site's atoms, projected on orthogonalised (Löwdin) atomic orbitals, in second variation, and positive where parallel to the atom's spin.", "The anisotropy field 2|K|/M would be 5.0 T, but no field, magnetic hardness or energy product is given as a value where μ₀M is under 0.2 T.", "The dipolar part is summed over the spin density of the run without spin–orbit coupling. It leaves out each atom's field on itself, taking an atom to be all the points that lie nearest to it. With touching spheres as the atoms, it would be +0.005 meV per magnetic atom, in place of −0.004.", "In its projected form, r²SCAN sees the spin density only along the direction that is being tested, so a tilt of the spins away from that direction has no exchange field.", "The finest k-mesh has 1,000 points, with a smearing of 0.05 eV. The directions are compared by their free energies at that smearing. The PAW data and the cutoff, of 627 eV, are the defaults of the DFT code.", "The remaining notes are on the crystal's structure and ground state.", "The magnetic order is undecided, since the lowest states are too close to rank with confidence.", "The gap depends on the order: in r²SCAN+U+rVV10 and on the same k-points, another state, with opposed spins and no net moment, has a gap that is 0.08 eV wider."]}, "run_times": {"this_property": ["r²SCAN single point (9 atoms, 5×5×5 k-mesh, spin-polarised): 13 s on 4 vCPUs (Intel Xeon).", "NumPy and SciPy, dipolar sum over the spin density: 8 s on 4 vCPUs (Intel Xeon).", "r²SCAN single point with force-theorem magnetic anisotropy, continued from the converged state (9 atoms, 5×5×5 k-mesh, 10×10×10 k-mesh for the non-self-consistent bands, spin-polarised): 1.8 min on 4 vCPUs (Intel Xeon).", "Together these used 8.5 vCPU-minutes."]}}